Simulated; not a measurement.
{"property": "formation energy and charge levels of a defect in a 2D semiconductor or insulator", "host": "monolayer h-BN (honeycomb)", "formula": "BN", "defect": "a vacancy on a site of B beside O on a site of N", "symbol": "v_B–O_N", "series": ["Atoms on a site of B, beside O on a site of N, in monolayer h-BN, with what is put in changing", "Monolayers with a vacancy on the site of a cation beside O on the site of an anion, with the host changing"], "method": "Plane-wave PAW DFT in our DFT code, on a free-standing monolayer that repeats only in its plane, with no symmetry and no vibrations. r²SCAN+rVV10 made 84 rough relaxations in a cell of 50 sites at one k-point, from different sites, remade bonds, random moves and net spins, and from the lowest neutral shapes among 120 relaxations in the learned potential PET-MAD and in another. r²SCAN+rVV10 relaxed the lowest few at each charge in the main cell of 162 sites at Γ, and HSE06, which has no dispersion here, relaxed the lowest few of those, and each charge's shape at the next. r²SCAN+rVV10 also tried HSE06's lowest. rev-vdW-DF2 relaxed only r²SCAN+rVV10's lowest, or failing that HSE06's. Each of these three functionals has its own lattice, which is held. Forces were brought under 0.025 eV/Å. The charges from −2 to +2 were tried. The screened hybrid is a single point on HSE06's structure. It is r²SCAN with a share of exact exchange that follows the sheet's calculated screening, from 18% at short range to 100% at long range. Spin–orbit coupling is only in the values that name it, which are single points with any moment along the normal. Each listed charge's lowest state in the main cell was tested by our DFT code's search for lower electronic states. A charged cell is corrected to a lone defect by our own form of the dielectric-slab correction (after Komsa and others, Phys. Rev. X 4, 031044), with r²SCAN+rVV10's static polarisabilities and the far atoms' potentials. VASP 6.6.1 repeated r²SCAN+rVV10's structures as single points.", "lab_check_and_known_error": "This kind missed its lab check for levels, sites and ionisation energies, and passed it for the type of doping. The levels were measured by tunnelling in Mo and W dichalcogenides on substrates, while these sheets are free, and are themselves uncertain by 0.1 to 0.35 eV. With spin–orbit shifts added, HSE06's one-electron levels missed 21 measured depths by 0.30 eV on average (14% of the gap, against a mark of 10%), mostly by being shallower, and ordered 87% of clearly different pairs rightly. Its charge transition levels missed 12 by 0.29 eV (15%), the screened hybrid's by 0.27 (14%), and both ordered only 55% rightly. HSE06 had the measured type of doping in 24 of 26 cases, and the site, shape or spin in 10 of 14, some of them measured on thicker crystals, and two hosts' ionisation energies missed by 3% on average. Before doubtful measurements were set aside those were 25 of 29, 10 of 15 and, for three hosts, 6%. No formation energy was checked against a measurement. In r²SCAN+rVV10, and mostly in Mo and W dichalcogenides, a cell about twice as large moved formation energies and levels by 0.02 eV on average (under 1% of the mean energy or gap), though a shallow carrier's can move by 0.2. In that functional VASP repeated 49 formation energies to 0.02 eV on average (0.7% of their mean size), and 99 levels to under 0.01 eV (0.3% of the gap). In 59 cases from across this kind, a search with three times the starts found an HSE06 state that was over 0.1 eV lower (4% of a typical gap) at 10 of 195 charges, by up to 0.85 eV, though at none in a Mo or W dichalcogenide.", "definitions": "A defect counts as named while its guests stay near their sites and no other atom leaves its own by most of a bond. Other defects of the same atoms, such as swaps, weren't searched in full. Charge transition levels are thermodynamic, between the lowest shapes and spins found at each charge, and include the weakly screened energy of charging a sheet in vacuum. Of the band gaps, only the screened hybrid's and G₀W₀'s have that energy too, so a level just beyond another method's edge (a negative depth) can be inside a free sheet's gap. The screened hybrid's depths can be a few tenths of an eV too large, as its gap is mostly wider than G₀W₀'s and lacks spin–orbit coupling. A substrate or a dielectric would narrow the gap, and make donors and acceptors shallower. A carrier spreads over the cell if its mean weight on the outer half of the atoms is over 60% of that on all. A charge that is only such a carrier isn't counted, and a method that doesn't hold a charge has no value for its levels. A defect that is positive at mid-gap acts as a donor, and one that is negative as an acceptor, while a neutral one may still be a deep trap. There two charges are given where a level lies within 0.1 eV, and a neutral defect's spread carrier counts as given up. The screening length is 2π times the in-plane polarisability. One-electron levels are Kohn–Sham eigenvalues above that method's valence band, aligned by the far atoms with no charge correction. They're among the ten bands on either side of the last filled one, less those that spread over the cell. Without spin or spin–orbit coupling each holds two electrons. HSE06's solid reservoirs have r²SCAN+rVV10's cells, which are scaled to its own minimum unless they hold layers, chains or molecules. In a limit that is rich in one of the host's elements, the monolayer sets the other's, and no further compound is considered. A method in which the monolayer is unstable against its elements has no such limits. Heights count from the bent sheet, and nearest atoms are in Å from the defect's middle, with z along the normal. Moments are Hirshfeld's. A small v is a vacancy.", "notes": ["The bottom of this sheet's conduction band is a weakly bound state near the vacuum level, so depths from it are less sure.", "v_B–O_N(0) has opposed moments in HSE06, which favours them, so it may be a broken-symmetry stand-in for the true spin state. Its largest moment is 0.7 μB there, and 0.7 in r²SCAN+rVV10.", "v_B–O_N(-2) bends or strains the whole cell, so its energy depends on the cell's size.", "v_B–O_N(-2) fits the model of its charge poorly, so its correction is less sure.", "At the charge +2, r²SCAN+rVV10 didn't hold a further hole at the defect.", "At the charge +1, HSE06 didn't hold a further hole at the defect."], "host_values": {"lattice_constants_Å": {"HSE06": [2.495], "r²SCAN+rVV10": [2.499], "rev-vdW-DF2": [2.509]}, "bonds_in_HSE06_Å": {"B–N": [1.44]}, "band_gap_eV": {"HSE06": 5.67, "screened hybrid": 7.72, "r²SCAN+rVV10": 5.21, "rev-vdW-DF2": 4.36, "r²SCAN+rVV10 with spin–orbit coupling": 5.21, "G₀W₀ from r²SCAN, on HSE06's structure": 7.34}, "valence_band_from_the_vacuum_eV": {"HSE06": -6.57, "screened hybrid": -7.85, "r²SCAN+rVV10": -6.04, "rev-vdW-DF2": -5.97, "r²SCAN+rVV10 with spin–orbit coupling": -6.04}, "static_screening_length_in_r²SCAN+rVV10_Å": 8.6, "formation_energy_eV_per_formula_unit": {"HSE06": -2.67, "r²SCAN+rVV10": -2.69, "rev-vdW-DF2": -2.55}}, "formation_energy_when_neutral_eV": {"from O₂ gas, α-B and N₂ gas": {"HSE06": 5.64, "r²SCAN+rVV10": 5.31, "rev-vdW-DF2": 5.32, "r²SCAN+rVV10 in VASP": 5.31}, "on the two limits": "They are lower bounds, since a guest's own compounds with the host's elements may form first, which can raise them by several eV.", "B-rich, with O from O₂ gas": {"HSE06": 2.97, "r²SCAN+rVV10": 2.62, "rev-vdW-DF2": 2.77}, "N-rich, with O from O₂ gas": {"HSE06": 2.97, "r²SCAN+rVV10": 2.62, "rev-vdW-DF2": 2.77}}, "energy_to_part_it_into_its_two_neutral_defects_eV": {"HSE06": 6.42, "r²SCAN+rVV10": 6.14, "rev-vdW-DF2": 6.06}, "charge_with_the_Fermi_level_at_mid_gap": {"HSE06": "0 or -1", "screened hybrid": "0", "r²SCAN+rVV10": "-1", "rev-vdW-DF2": "-1"}, "charges_stable_within_the_gap": {"HSE06": [0, -1], "screened hybrid": [0, -1, -2]}, "charge_transition_levels": [{"transition": "(0/-1)", "from_the_vacuum_eV": {"HSE06": -3.67, "screened hybrid": -3.56, "r²SCAN+rVV10": -3.69, "rev-vdW-DF2": -4.12, "r²SCAN+rVV10 with spin–orbit coupling": -3.69, "r²SCAN+rVV10 in VASP": -3.68}, "above_the_valence_band_eV": {"HSE06": 2.9, "screened hybrid": 4.28, "r²SCAN+rVV10": 2.35, "rev-vdW-DF2": 1.85, "r²SCAN+rVV10 with spin–orbit coupling": 2.35}, "below_the_conduction_band_eV": {"HSE06": 2.77, "screened hybrid": 3.44, "r²SCAN+rVV10": 2.85, "rev-vdW-DF2": 2.51, "r²SCAN+rVV10 with spin–orbit coupling": 2.85}}, {"transition": "(-1/-2)", "from_the_vacuum_eV": {"HSE06": -0.34, "screened hybrid": -0.34, "r²SCAN+rVV10": -0.26, "rev-vdW-DF2": -0.52, "r²SCAN+rVV10 with spin–orbit coupling": -0.26, "r²SCAN+rVV10 in VASP": -0.23}, "above_the_valence_band_eV": {"HSE06": 6.23, "screened hybrid": 7.51, "r²SCAN+rVV10": 5.79, "rev-vdW-DF2": 5.45, "r²SCAN+rVV10 with spin–orbit coupling": 5.79}, "below_the_conduction_band_eV": {"HSE06": -0.56, "screened hybrid": 0.21, "r²SCAN+rVV10": -0.58, "rev-vdW-DF2": -1.09, "r²SCAN+rVV10 with spin–orbit coupling": -0.58}}], "agreement_of_the_methods": "HSE06, r²SCAN+rVV10 and rev-vdW-DF2 agree on the sign of the formation energy from the elements, and span 0.33 eV, or 6% of the largest. HSE06, screened hybrid, r²SCAN+rVV10 and rev-vdW-DF2 disagree on its charge at mid-gap, though a level lies close to there. From the vacuum, the 4 functionals' (0/-1) levels span 0.56 eV, or 10% of HSE06's gap. From the vacuum, the 4 functionals' (-1/-2) levels span 0.26 eV, or 5% of HSE06's gap.", "states": [{"charge": 0, "method": "HSE06", "net_spin_μB": 0, "structure": "One O lies 0.11 Å sideways from a site of N, with 2 B at 1.38 Å. A site of B is empty, and around it N–N is 2.70 Å, against 2.50 Å in the perfect sheet. The two sites are 1.44 Å apart.", "largest_moments_μB": ["N 0.71", "N -0.71"], "Bader_charges_e": ["O -1.61"], "one_electron_levels_in_the_gap_eV": {"HSE06": ["2.94: up, empty, 85% on N, 13% on B", "2.94: down, empty, 85% on N, 13% on B"], "r²SCAN+rVV10 with spin–orbit coupling": ["1.95 (×2): empty"]}, "nearest_atoms": ["O 0.00 0.78 -0.02", "B -1.21 1.42 -0.02", "B 1.21 1.42 -0.02", "N 1.35 -1.59 -0.05", "N -1.35 -1.60 0.05", "N -1.24 2.86 -0.03", "N 1.24 2.86 -0.02", "N 2.45 0.68 -0.01", "N -2.45 0.68 -0.01", "B 2.47 -0.75 -0.02", "B -2.47 -0.75 0.02", "B 1.23 -2.99 -0.02", "B -1.23 -2.99 0.03", "B 0.00 3.58 -0.03", "N 0.00 -3.71 0.01"], "next_states_found": [{"higher_by_eV": {"HSE06": 0.13}, "net_spin_μB": 2, "structure": "One O lies 0.09 Å sideways from a site of N, with 2 B at 1.38 Å. A site of B is empty, and around it N–N is 2.87 Å, against 2.50 Å in the perfect sheet. The two sites are 1.44 Å apart. The sheet bends by 0.3 Å across the cell."}]}, {"charge": -1, "method": "HSE06", "net_spin_μB": 1, "structure": "One O lies 0.16 Å sideways from a site of N, with 2 B at 1.36 Å. A site of B is empty, and around it N–N is 2.49 Å, against 2.50 Å in the perfect sheet. The two sites are 1.44 Å apart.", "largest_moments_μB": ["N 0.41", "N 0.41"], "Bader_charges_e": ["O -1.62"], "one_electron_levels_in_the_gap_eV": {"HSE06": ["0.06: up, filled, 72% on N, 14% on B, 14% on O", "0.17: up, filled, 85% on N, 14% on B", "0.88: up, filled, 80% on N, 20% on B", "0.95: up, filled, 85% on N, 15% on B", "1.54: up, filled, 86% on N, 13% on B", "0.19: down, filled, 85% on N, 14% on B", "1.12: down, filled, 77% on N, 23% on B", "1.17: down, filled, 83% on N, 16% on B", "1.78: down, filled, 81% on N, 13% on B, 6% on O", "4.64: down, empty, 85% on N, 15% on B"], "r²SCAN+rVV10 with spin–orbit coupling": ["0.19 (×2): filled", "0.39: filled", "0.90: filled", "0.96: filled", "1.12: filled", "1.16: filled", "1.64: filled", "1.76: filled", "3.70: empty"]}, "charge_correction_eV": 0.89, "nearest_atoms": ["O 0.00 0.80 0.07", "B -1.22 1.40 0.05", "B 1.22 1.40 0.04", "N 1.24 -1.58 0.01", "N -1.24 -1.58 0.03", "N 1.25 2.85 0.03", "N -1.25 2.85 0.03", "B 2.40 -0.82 0.01", "B -2.40 -0.82 0.04", "N 2.44 0.65 0.03", "N -2.44 0.65 0.05", "B 1.23 -2.97 0.00", "B -1.23 -2.97 0.02", "B 0.00 3.56 0.03", "N 0.00 -3.73 0.00"]}, {"charge": -2, "method": "HSE06", "net_spin_μB": 0, "structure": "One O lies 0.13 Å sideways from a site of N, with 2 B at 1.36 Å. A site of B is empty, and around it N–N is 2.95 Å, against 2.50 Å in the perfect sheet. The two sites are 1.44 Å apart. The sheet bends by 0.6 Å across the cell.", "Bader_charges_e": ["O -1.61"], "one_electron_levels_in_the_gap_eV": {"HSE06": ["0.11: filled, 82% on N, 18% on B", "0.18: filled, 75% on N, 18% on B, 6% on O", "0.22: filled, 82% on N, 18% on B", "0.40: filled, 78% on N, 21% on B", "0.67: filled, 82% on N, 18% on B", "0.88: filled, 78% on N, 21% on B", "2.06: filled, 73% on N, 27% on B", "2.23: filled, 79% on N, 21% on B", "2.90: filled, 81% on N, 15% on B", "3.74: filled, 82% on N, 17% on B"], "r²SCAN+rVV10 with spin–orbit coupling": ["0.14 (×2): filled", "0.23 (×4): filled", "0.44 (×2): filled", "0.68 (×2): filled", "0.90 (×2): filled", "2.01 (×2): filled", "2.19 (×2): filled", "3.05 (×2): filled", "3.82 (×2): filled"]}, "charge_correction_eV": 3.6, "nearest_atoms": ["O 0.00 0.78 0.01", "B -1.21 1.37 -0.14", "B 1.21 1.37 0.16", "N -1.29 -1.57 -0.71", "N 1.29 -1.57 0.72", "N -1.25 2.84 -0.09", "N 1.25 2.84 0.10", "B -1.24 -2.88 -0.29", "B 1.24 -2.88 0.30", "B -2.42 -0.86 -0.43", "B 2.42 -0.86 0.44", "N -2.45 0.65 -0.30", "N 2.45 0.65 0.32", "B 0.00 3.54 0.00", "N 0.00 -3.64 0.00"]}], "lowest_neutral_shapes_of_the_search": [{"method": "r²SCAN+rVV10, roughly, in the small cell", "above_the_lowest_eV": 0.0, "net_spin_μB": 2, "structure": "One O lies 0.08 Å sideways from a site of N, with 2 B at 1.38 Å. A site of B is empty, and around it N–N is 2.86 Å, against 2.50 Å in the perfect sheet. The two sites are 1.44 Å apart. The sheet bends by 0.2 Å across the cell."}, {"method": "r²SCAN+rVV10, roughly, in the small cell", "above_the_lowest_eV": 0.45, "net_spin_μB": 0, "structure": "One O lies 0.15 Å sideways from a site of N, with 2 B at 1.37 Å. A site of B is empty, and around it N–N is 2.31 Å, against 2.50 Å in the perfect sheet. The two sites are 1.44 Å apart."}], "run_times": ["r²SCAN+rVV10 single point in our DFT code (50 atoms): 9 s on 4 vCPUs (AMD EPYC).", "r²SCAN+rVV10 rough relaxations of the search, up to eight in turn, in our DFT code, 17 runs (49 atoms): 33 to 428 s each on 4 vCPUs (AMD EPYC 9755).", "relaxations with a learned potential, and not DFT (49 atoms): 4 s on one shared H100.", "relaxations with the learned potential PET-MAD, and not DFT (49 atoms): 118 s on 16 vCPUs (AMD EPYC).", "r²SCAN+rVV10 single point in our DFT code, 5 runs (161 to 162 atoms): 28 to 120 s each on 16 vCPUs (AMD EPYC, AMD EPYC 9755, Intel Xeon 6975P-C, Intel Xeon Platinum 8488C).", "r²SCAN+rVV10 relaxation in our DFT code, 9 runs (161 atoms): 123 to 1,301 s each on 16 vCPUs (AMD EPYC 9755, Intel Xeon 6975P-C).", "HSE06 single point in our DFT code (162 atoms): 16 s on one H200.", "HSE06 relaxation in our DFT code, 10 runs (161 atoms): 13 to 52 s each on one H100.", "HSE06 search for a lower electronic state in our DFT code, 3 runs (161 atoms): 26 to 33 s each on one H100.", "r²SCAN+rVV10 search for a lower electronic state in our DFT code, 4 runs (161 atoms): 160 to 1,042 s each on 16 vCPUs (AMD EPYC 9755, Intel Xeon 6975P-C).", "screened hybrid single point in our DFT code (162 atoms): 33 s on one H200.", "screened hybrid single point with a search for a lower electronic state in our DFT code, 3 runs (161 atoms): 43 to 122 s each on one H100.", "rev-vdW-DF2 single point in our DFT code (162 atoms): 27 s on 16 vCPUs (AMD EPYC).", "rev-vdW-DF2 relaxation with a search for a lower electronic state in our DFT code, 3 runs (161 atoms): 210 to 375 s each on 16 vCPUs (AMD EPYC 9755, Intel Xeon 6975P-C).", "r²SCAN+rVV10 spin–orbit single point in our DFT code (162 atoms): 14 s on one H200.", "r²SCAN+rVV10 spin–orbit single point with a search for a lower electronic state in our DFT code, 3 runs (161 atoms): 13 to 22 s each on one H100."]}